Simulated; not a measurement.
{"formula": "TeO2", "space_group": "Pmc2_1", "property": "surface energy and band edges", "of": {"face": "(1 1 2)", "terminations": ["O, with half a plane of O at 0.15 Å and TeO at 0.42 Å beneath it as cut", "half a plane of O, with Te at 0.60 Å beneath it as cut"]}, "method": {"name": "r²SCAN+rVV10 on a slab", "program": "dft"}, "notes": ["The cut isn't flat, but goes round some atoms.", "The cut breaks 4.2 Te–O (1.85 to 1.95 Å) bonds per nm², for the two new faces together.", "The slab's two sides differ, so its energy and stress are their means, and any pair of numbers is in the order of the terminations.", "The slab is bare and stoichiometric. A learned potential (PET-OMat) chose its cut.", "The values leave out spin–orbit coupling.", "The remaining notes are on the crystal's structure and ground state.", "The gap in r²SCAN+rVV10 is typically 20 to 30% too narrow, by our tests."], "caution": "Some of these results are doubtful; see the notes after them.", "structure": {"cell": {"a": 5.342, "b": 4.349, "c": 7.773}, "sites": [["Te", "2a", 0, 0.1172, 0], ["Te", "2b", 0.5, 0.2818, 0.3622], ["O", "2a", 0, 0.2174, 0.2323], ["O", "2b", 0.5, 0.3068, 0.921], ["O", "4c", 0.2494, 0.2017, 0.5375]], "relaxed_in": "r²SCAN+rVV10", "starting_structure": "a calculated one from the Alexandria database", "slab": {"atoms": 84, "thickness_A": 17.8, "surface_cell": {"a": 6.89, "b": 10.39, "gamma": 97.7}}}, "values": {"mean_surface_energy_J_per_m2": null, "ionisation_energy_eV": null, "electron_affinity_eV": null}, "ground_state": {"method": "r²SCAN+rVV10", "program": "dft", "energy_above_hull_meV_per_atom": 41, "magnetic_order": "none"}, "notes_on_the_results": {"notes": ["As cut, the slab has an electric field inside, from a polar cut or from charge that passes between its sides, and it wasn't relaxed. Another termination of this face needn't have one. Such a field tilts a slab's levels, and makes its energy depend on its thickness. So its figures are unreliable, and none is given as a value.", "The remaining notes are on the crystal's structure and ground state.", "The crystal lies 41 meV per atom above another structure of this formula, a measured one (COD 1530871) in space group P4_32_12, whose strongest bonds, judged by their lengths, form a three-dimensional network."], "on_the_method": {"known_error": "None applies, since it gives no value."}}, "run_times": {"this_property": ["The learned potential PET-OMat, first guess at the structure, which DFT may not use (12 atoms): 6 s on 4 vCPUs (AMD EPYC).", "The learned potential PET-OMat, screening and relaxations of candidate slabs, 5 runs (at most 128 atoms): from 90 s (1 face) to 18 min (13 faces) on 16 vCPUs, summing to 31 min.", "r²SCAN+rVV10 relaxation in a fixed cell, 2 runs (9 k-points, cell with vacuum): 44 s (48 atoms, 8 steps) and 2.1 min (72 atoms, 9 steps) on 16 vCPUs (Intel Xeon).", "r²SCAN+rVV10 single point, 15 runs: from 14 s (48 atoms, 4 k-points, cell with vacuum) to 7.4 min (96 atoms, 52 k-points, cell with vacuum) on 16 vCPUs (Intel Xeon), summing to 31 min.", "r²SCAN+rVV10 single point, 5 runs: from 17 s (12 atoms, 72 k-points) to 30 s (24 atoms, 36 k-points) on 4 vCPUs (Intel Xeon), summing to 1.9 min.", "r²SCAN+rVV10 single point with band energies (72 atoms, 9 k-points, bands at 16 k-points, cell with vacuum): 85 s on 16 vCPUs (Intel Xeon).", "r²SCAN+rVV10 single point with band energies, 2 runs (12 atoms, bands at 1 k-point): 12 s (32 k-points) and 12 s (54 k-points) on 4 vCPUs (Intel Xeon).", "HSE06 single point with band energies (12 atoms, 32 k-points, bands at 3 k-points): 20 s on 16 vCPUs (AMD EPYC).", "HSE06 single point (48 atoms, 4 k-points, cell with vacuum): 1.8 min on 16 vCPUs (Intel Xeon).", "Together these used 19 vCPU-hours.", "These runs were for 5 cuts of its faces together."]}}